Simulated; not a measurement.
{"film": "amorphous In–Ga oxide (In:Ga = 1:5)", "defect": "one H in an oxygen vacancy", "series": "Single H atoms in oxygen vacancies in amorphous In–Ga oxide (In:Ga = 1:5), from site to site", "method": "Plane-wave PAW DFT in our DFT code, at the one k-point (¼, ¼, ¼) and at the film's own fixed lattice. r²SCAN found the structures, with the middle of a smooth cutoff at 330 eV in the searches and then at 540 eV. HSE06, DD-PBE0 and HISS are single points at those structures, at 510 eV. DD-PBE0 has 1/ε∞ = 0.298 of exact exchange, by the film's calculated ε∞, and HISS is a double range-separated hybrid. An even number of electrons was relaxed without spin, and then tested for a lower magnetic state in r²SCAN, but in the hybrids only at saddles with a narrow gap. \"HSE06, relaxed\" is no single point, but has each structure converged again in HSE06. At each charge DFT relaxed starting structures about the site, and for a full shell that stayed there a learned potential proposed more. The lowest form at the site was taken, which needn't be the lowest in the cell. Where hops were searched, it then settled, step by step, into any lower minimum that it reaches with its electrons kept, either over less than 0.2 eV or, if that minimum is no hop away, by a way no higher than its lowest hop. Values are for the settled form unless they say otherwise. Only forms with the H on metal were searched, and a hydroxyl beside trapped electrons may lie lower. Further electrons count as the defect's if a metal within 4.2 Å of the H has a good share of them, so their trap may be a new bond beside it. Some starts at −1 moved metals or an O by 1 to 3 Å to make room for one, and how fast such a form arises is unknown. The learned potential followed up only the first round of those starts, and only where that gave a new or lower form. A formation energy has the Fermi level at the conduction edge, counts O from ½O₂ and H from ½H₂ at rest, and has Kumagai and Oba's correction for a charge's images. A level (q/q′) is the Fermi level at which those charges tie. Levels are counted from the same method's conduction edge in the perfect cell, with its atoms at rest, so a negative one is in the gap and a positive one in the band. That edge is at Γ, from a 2×2×2 mesh. Electrons that spread over more than a quarter of the atoms are the band's, and give no value. Atoms' shares and charges, lengths and harmonic wavenumbers are r²SCAN's. A free energy adds the ideal gas and three modes for each atom that comes or goes, and no other change in the film's vibrations or edges. To see whether the glass itself had relaxed, each full shell's form was undone, with any missing O put back in the best of up to 25 holes. A form one hop away wasn't, and may include such a gain. It's the end of one of the lowest few hops, and others may end lower. In, Ga and Zn count as bonded to O within 2.65, 2.35 and 2.5 Å, and to H within 2.45, 2.2 and 2.25. A bond to O is broken or made if it passes that by 0.15 Å on both sides. Coordinates are in Å from the O, the vacant site, the H or the middle of two H.", "film's_making": "The film is modelled by 8 cubic, periodic and stoichiometric cells of 180 atoms, with no surface and no hydrogen of their own. A learned potential cooled each from a melt, at 10 K/ps from 1,900 to 700 K, at no pressure. r²SCAN relaxed the cells to zero pressure, though a cube keeps a shear stress of about 1 GPa, and aged them: it put a vacancy (neutral, and +2) or a proton at each O, or a hydride beside each metal atom, relaxed, undid that and relaxed again, and kept any form that was over 0.04 eV lower with no O–O or metal–metal bond. A wider search can still find lower ones. A sputtered or ALD film isn't made so, and its structure may differ.", "known_errors": "At 34 sites r²SCAN's search was repeated with twice the effort and another seed. Of their 60 forms, 49 kept their energy within 0.05 eV. Seven came out lower, by up to 0.4 eV (about 30% of r²SCAN's gap), and four higher, by up to 0.75. Forms in five compositions were relaxed again in cells eight times as large, in r²SCAN at the lower cutoff and with no new search. Some bare vacancies then gave their electrons to the band, and fell by 0.4 to 1.5 eV (30% of r²SCAN's gap or more), so the small cell can hold forms that a film wouldn't. They were all three neutral ones whose filled level lay within 0.3 eV of the conduction edge, three of 13 from there to 0.7, and seven of nine at +1 within 0.6, but none of 13 deeper forms. With electrons kept at the defect, 39 levels moved by 0.05 eV (root mean square; 4% of that gap), and 81 formation energies by 0.06, but 20 others, in which more than five atoms move over 0.5 Å, by 0.18 (15%). At the same structures, 16 r²SCAN levels differed in VASP by 0.04 eV, and 40 formation energies by 0.07 (root mean squares; 3 and 5% of the gap). From each method's conduction edge, 29 levels lay on average 0.57 eV higher in r²SCAN than in the RPA with G₀W₀'s edge, and 0.40 higher in HSE06 (19 and 14% of G₀W₀'s gap). DD-PBE0's and HISS's differed from the RPA's by 2 and 5% of it (root mean squares), though their gaps are 17% wider. Those tests were made before starts that rearrange the film were added at −1. With about twice the starts, that form's energy then stayed within 0.05 eV at 11 of 16 sites, fell at two, by up to 0.7 eV (about half of r²SCAN's gap), and rose at three, by up to 0.5. In cells eight times as large, 20 forms with two electrons trapped beside one H were relaxed again too. Five of the nine whose filled level lay over r²SCAN's conduction edge or within 0.3 eV of it gave them to the band, but none of 11 deeper ones. With their electrons kept, their levels moved by 0.05 eV (root mean square; 3% of r²SCAN's gap). ", "lab_check": "We found no measured thermodynamic level or formation energy of this defect in an amorphous film, so those and their trends with composition are unchecked. In crystalline ZnO, r²SCAN makes H on an O site a shallow donor, as is observed. Five of hydrogen's harmonic wavenumbers in crystalline ZnO and In₂O₃ were 5.3% from measured ones in r²SCAN (root mean square, with the stretches' anharmonicity taken out), which just misses our bar of 5%. This defect's two were 8% low and 5% high. HSE06's gap of amorphous InGaZnO₄ is 21% under measured ones, and DD-PBE0's and HISS's are 8 to 9% over.", "cell": {"atoms": "In12 Ga60 O108", "side_Å": 13.06, "film's_density_g/cm³": 5.5}, "site": "cell 4, site 140 (Ga4), an O that was chosen at random, apart from its cell's others", "that_O_in_the_perfect_film": {"its_metals_(and_how_many_O_each_has)": "Ga at 1.89 Å (4 O), Ga at 1.93 Å (5 O), Ga at 2.06 Å (5 O), Ga at 2.28 Å (5 O)", "Bader_charge_e": -1.36, "electron's_potential_energy_over_the_mean_at_O_eV": 0.18, "atoms_within_3.5_Å_xyz": "O 0.00 0.00 0.00; Ga -1.54 -0.11 1.09; Ga 1.72 -0.83 -0.33; Ga -0.83 -0.75 -1.73; Ga 0.93 1.68 1.23; O -2.33 -0.82 -0.45; O 2.32 0.55 0.87; O 0.87 -1.63 -1.86; O -0.24 2.70 0.19; O -0.47 0.90 -2.56; O -0.10 1.08 2.68; O 1.52 -2.45 0.69; O -1.16 -1.42 2.35; Ga -0.31 2.53 -1.65; O -2.36 1.45 1.50; Ga 0.37 -2.40 2.13"}, "cell's_gap_eV": {"r²SCAN": 2.01, "HSE06": 3.14, "DD-PBE0": 4.34, "HISS": 4.18, "HSE06, relaxed": 3.17}, "calculated_static_permittivity_in_the_correction": 11.8, "charges": [{"charge": "+1", "starting_structures": "28", "hydrogen_is": "H on metal", "hydrogen": [{"nearest_O_Å": 2.392, "its_metals": "Ga at 1.69 Å (4 O), Ga at 1.88 Å (4 O)", "Bader_charge_e": -0.5}], "from_the_chosen_site_Å": 0.33, "film's_change": {"furthest_move": "O by 0.86 Å", "move_over_0.5_Å": "4 O and 2 Ga", "bonds_broken": "1 In–O and 4 Ga–O", "bonds_made": "3 Ga–O"}, "atoms_within_3.5_Å_xyz": "H 0.00 0.00 0.00; Ga 1.57 -0.60 -0.17; Ga -0.87 -0.62 -1.54; O -2.28 -0.70 -0.22; O 0.82 -1.49 -1.72; O 2.06 0.86 0.99; O -0.57 1.10 -2.26; Ga 0.84 2.04 1.63; O 1.41 -2.20 0.89; Ga -2.38 -0.08 1.52; O -0.26 2.94 0.45; O -1.27 -1.12 2.59; Ga -0.37 2.75 -1.39; Ga 0.22 -2.13 2.31; O -2.32 1.73 1.59; O -0.20 1.40 3.00; O 3.24 -0.27 -0.97", "H's_wavenumbers_cm⁻¹": [1533, 1157, 711], "formation_energy_eV": {"r²SCAN": 3.05, "HSE06": 3.08, "DD-PBE0": 3.6, "HISS": 3.63}, "of_which_the_images'_correction_in_r²SCAN_eV": 0.08, "to_add_for_a_free_energy_eV": {"note": "Those two gases can't be in equilibrium together. In H₂, water sets a far lower potential for O, which wasn't calculated."}}, {"charge": "0", "starting_structures": "12, of which 10 gave electrons to the conduction band", "hydrogen_is": "H on metal", "hydrogen": [{"nearest_O_Å": 2.374, "its_metals": "Ga at 1.66 Å (4 O), Ga at 1.99 Å (4 O)", "Bader_charge_e": -0.51}], "trapped_electrons": {"of_the_highest_filled_level": "Ga with 3 O has 35% (and gains 0.52 e)"}, "from_the_chosen_site_Å": 0.33, "film's_change": {"furthest_move": "Ga by 1.49 Å", "move_over_0.5_Å": "5 Ga and 10 O", "bonds_broken": "1 In–O and 6 Ga–O", "bonds_made": "6 Ga–O"}, "trapped_electrons'_Kohn–Sham_level_eV": {"r²SCAN": -0.12, "HSE06": -0.62, "DD-PBE0": -1.64, "HISS": -1.17, "HSE06, relaxed": -0.61}, "formation_energy_eV": {"r²SCAN": 5.54, "HSE06": 5.45, "DD-PBE0": 5.57, "HISS": 5.94, "HSE06, relaxed": 5.41}}, {"charge": "−1", "starting_structures": "117, of which 50 gave electrons to the conduction band, 5 trapped their charge elsewhere in the film, 9 went to another place or bonding and 1 were passed over, as undoing such a form left the glass itself lower", "hydrogen_is": "H on metal", "hydrogen": [{"nearest_O_Å": 2.379, "its_metals": "Ga at 1.68 Å (4 O), Ga at 1.85 Å (4 O)", "Bader_charge_e": -0.52}], "trapped_electrons": {"of_the_highest_filled_level": "Ga with 3 O has 25% (and gains 0.77 e), Ga with 3 O has 14% (and gains 0.45 e)", "closest_of_those_metals": "Ga–Ga at 2.54 Å, against 3.16 in the perfect film"}, "from_the_chosen_site_Å": 0.51, "film's_change": {"furthest_move": "O by 1.32 Å", "move_over_0.5_Å": "2 O and 1 Ga", "bonds_broken": "1 Ga–O", "bonds_made": "2 Ga–O"}, "atoms_within_3.5_Å_xyz": "H 0.00 0.00 0.00; Ga 1.49 -0.76 -0.01; Ga -0.98 -0.77 -1.37; O 0.70 -1.67 -1.55; O 1.98 0.63 1.25; O -2.29 -0.87 0.03; O -0.69 0.91 -2.17; Ga -1.81 -0.47 1.85; Ga 0.71 1.80 1.84; O -0.43 2.66 0.64; Ga -0.53 2.52 -1.22; O 1.43 -2.36 1.03; Ga 0.15 -1.99 2.40; O 3.14 -0.38 -0.82; O -2.48 1.28 1.94; O -0.34 1.18 3.24", "H's_wavenumbers_cm⁻¹": [1518, 1225, 752], "trapped_electrons'_Kohn–Sham_level_eV": {"r²SCAN": -0.89, "HSE06": -1.58, "DD-PBE0": -2.63, "HISS": -2.2, "HSE06, relaxed": -1.6}, "formation_energy_eV": {"r²SCAN": 5.22, "HSE06": 4.88, "DD-PBE0": 4.49, "HISS": 4.96, "HSE06, relaxed": 4.84}, "of_which_the_images'_correction_in_r²SCAN_eV": 0.08, "to_add_for_a_free_energy_eV": {"note": "Those two gases can't be in equilibrium together. In H₂, water sets a far lower potential for O, which wasn't calculated."}}], "level_(+1/−1)_from_the_conduction_edge_eV": {"r²SCAN": 1.09, "HSE06": 0.9, "DD-PBE0": 0.44, "HISS": 0.66}, "stable_charge_at_the_conduction_edge,_before_any_hop": {"r²SCAN": "+1", "HSE06": "+1", "DD-PBE0": "+1", "HISS": "+1"}, "those_methods_agree_on_it": true, "formation_energy_of_this_site's_vacancy_with_no_H,_before_any_settling_elsewhere,_by_charge_eV": {"+2": {"r²SCAN": 3.29, "HSE06": 3.5, "DD-PBE0": 4.52, "HISS": 4.39, "HSE06, relaxed": 3.56}, "0": {"r²SCAN": 3.97, "HSE06": 3.79, "DD-PBE0": 3.89, "HISS": 4.18, "HSE06, relaxed": 3.78}}, "energy_of_filling_it_from_H₂,_for_each_H,_with_electrons_at_the_conduction_edge_eV": {"from charge 0 to +1": {"r²SCAN": -0.92, "HSE06": -0.71, "DD-PBE0": -0.29, "HISS": -0.54}, "from charge +2 to +1": {"r²SCAN": -0.24, "HSE06": -0.43, "DD-PBE0": -0.92, "HISS": -0.75}}, "repeats": [{"method": "Exact exchange with RPA correlation in our DFT code, on r²SCAN's orbitals, with a screening cutoff of 200 eV and at the same k-point and structures. The program warns of so coarse a mesh, but in one InGaZnO₄ cell a 2×2×2 one moved a level and two barriers by under 0.01 eV (about 1% of a barrier). The gap and the edge are G₀W₀'s, on r²SCAN, with a 2×2×2 mesh and a screening cutoff of 100 eV, and the images' correction is r²SCAN's.", "cell's_gap_eV": 3.79, "level_(+1/−1)_from_the_conduction_edge_eV": 0.46}], "notes": ["At charge +1, relaxing in HSE06 led to another structure, with a move of 0.8 Å, so that has no value.", "At charge +1, the film doesn't go back once the defect is undone, but in r²SCAN stays 0.08 eV over where it began.", "At charge 0, in r²SCAN, the highest filled level lies over the conduction edge or within 0.6 eV of it, so in a larger cell the band may take its electrons.", "At charge −1, a start in which the vacancy or its H went to another place or bonding lay 0.2 eV lower in the search."], "note_on_the_runs": "A run of rough relaxations has up to four, with the time of all and the steps of the longest.", "run_times": ["rough r²SCAN relaxations of a search, in our DFT code, 81 runs (180 atoms): 111 to 3,156 s each on 4 vCPUs (AMD EPYC, AMD EPYC 9755, Intel Xeon).", "relaxations with a learned potential, and not DFT, 2 runs (180 atoms): 8 s each on one shared H100.", "rough r²SCAN relaxations of a search, in our DFT code, 3 runs (180 atoms): 10 to 26 s each on one H100.", "r²SCAN relaxation and single point, in our DFT code, 3 runs (180 atoms): 13 to 18 s each on one H100.", "single points in HSE06, DD-PBE0, HISS, with the search for lower states, in our DFT code, 4 runs (180 atoms): 41 to 132 s each on one H100.", "HSE06 relaxation and single point, in our DFT code, 4 runs (180 atoms): 23 to 57 s each on one H100.", "r²SCAN force constants by finite differences, in our DFT code, 3 runs (180 atoms): 300 to 459 s each on 8 vCPUs (AMD EPYC 9755, Intel Xeon).", "r²SCAN relaxation and single point, in our DFT code, 3 runs (180 atoms): 306 to 646 s each on 8 vCPUs (AMD EPYC 9755).", "the molecule O₂ in each method, in our DFT code (2 atoms): 52 s on one H200.", "the molecule H₂ in each method, in our DFT code (2 atoms): 52 s on one H200.", "single point with r²SCAN, then GW, in our DFT code (180 atoms): 46 s on one H100.", "single point with r²SCAN, then the RPA, in our DFT code, 2 runs (180 atoms): 94 to 98 s each on one H100.", "rough r²SCAN relaxations of a search, in our DFT code (180 atoms): 13 s on one H200.", "r²SCAN relaxation and single point, in our DFT code (180 atoms): 11 s on one H200.", "single points in HSE06, DD-PBE0, HISS, with the search for lower states, in our DFT code (180 atoms): 37 s on one H200.", "HSE06 relaxation and single point, in our DFT code (180 atoms): 20 s on one H200.", "single points in r²SCAN, HSE06, DD-PBE0, HISS, with the search for lower states, in our DFT code (180 atoms): 137 s on one H200.", "single points in HSE06, with the search for lower states, in our DFT code (180 atoms): 36 s on one H200."]}